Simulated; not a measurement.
{"title": "The resistivity that dilute Rh adds to CoSi2", "method": "Plane-wave PAW DFT in our DFT code, at 570 eV with a Fermi–Dirac smearing of 0.1 eV. In a small cell of 81 sites, r²SCAN relaxed each defect from one or more shaken starts with no symmetry, and the lowest end was searched for lower electronic and magnetic states in each functional but LAK, which is run without spin, and only where r²SCAN finds no moment. A moment that gains under 0.01 eV is dropped. That form, and up to two within 0.2 eV of it, were then relaxed with their symmetry held in a large cell of 192 sites at the crystal's own lattice, which chose between them. The resistivity is that of a lone defect in the infinite metal, to all orders in the large cell's self-consistent potential (on 4×4×4 k-points), and is averaged over its equivalent sites and orientations. One at.% is one defect for each 100 of the crystal's atoms. Between the sites, a separate search in that small cell began from the host's own relaxed interstitials, with the guest in the place of a neighbouring host atom. Up to five of its lowest new ends were further starts, and were ranked in the large cell too. One is taken if it's lower by about 0.02 eV or more. PBEsol, RPBE and LAK take the same structure, scaled to their own volume of the crystal. It's the cold, dilute limit, with no phonons, clusters or Kondo effect, and with no spin–orbit coupling unless that is named.", "our tests": "In our r²SCAN tests on about ten symmetric defects in six good metals, a denser mesh or a smearing of 0.04 eV changed the resistivity by at most 2%, and a cell of half the size by at most 4% (or 5% for one very weak scatterer). On 28 impurities' places, about twice as many fresh starts of the same kinds found nothing lower by more than about 0.01 eV, but other kinds of start often did. The functionals' spread is no bound on the error. Every guest between the sites also had a separate search, which began with it in a host atom's place. That found a lower form for about one in twelve, all in compounds, and their records give that form or tell of it. About half of all the guests between the sites also had a wider search in VASP, which led to a form lower than ours for about 4% of them, so some of the rest probably have one too. Where H, B, C, N, O, F, P, S, Cl or Ar stands for a host atom, it was also searched from farther off that site. That found a lower form or pair at about one site in five, as their records say. Other guests had that search only in a few roomy hosts. About 600 of the searched sites also had a wider search in VASP, which led to a still lower form or pair at about 4% of them, so some of the rest probably have one too.", "lab check": "This method passed its lab check on elemental metals. The main method differed from the measured residual resistivities of 67 solutes and vacancies, in 12 elemental metals, by 30% on average, where our limit for passing is 35%. The 6 vacancies were off by a factor of 1.6 on average (5 too high), and the 12 solutes in cobalt by a factor of 1.6 on average (11 too low). The worst was a magnetic solute, too low by a factor of 4.9 in r²SCAN, but within a quarter in three other functionals. The main method differed from 6 less certain values, among them Ru's only two, by a factor of 2.3 on average. We found no measurement for Rh, Ir or a compound.", "host": {"formula": "CoSi2", "structure": "fluorite", "space group": "Fm-3m (225)", "a, b and c in r²SCAN, Å": [5.316, 5.316, 5.316]}, "defects": [{"defect": "Rh as an extra atom that has pushed Co off its site", "the added resistivity in the dilute limit, in µΩ·cm per at.%, as a mean over directions": {"r²SCAN": 9.63, "PBEsol": 9.76, "RPBE": 9.88, "LAK": 9.62}, "the methods' range, as % of their mean": 3, "that resistivity from the small cell, in r²SCAN": {"relaxed": 10.3}, "the relaxed defect, in r²SCAN": {"nearest atoms' distances from it, Å (and those of their sites in the perfect crystal)": ["4 Si at 2.41 (2.26)", "4 Si at 2.45 (2.35)", "1 Co at 2.62 (0.08)"], "largest move of a host atom, Å": 2.7, "its distance from the nearest site, which is Co's, Å": 0.08, "host atoms that moved over 1 Å": ["Co by 2.70 Å, to 2.28 Å from the nearest site, which is Si's"], "swelling of the crystal at a fixed number of sites, Å³, from the stress": 9.8, "Bader charge, e": -1.7, "host atoms' median Bader charges, e": {"Co": -1.16, "Si": 0.59}}, "search": {"starts": 2, "of which ended in this form": 1, "next lowest ends, in r²SCAN": [{"eV higher, in the large cell": 0.22, "nearest atoms": {"Si": 8, "Co": 6}, "shortest distance, Å": 2.46}]}, "doubts": ["Some of these results are doubtful; see the notes after them."], "notes_on_the_results": {"doubts": ["A host atom has moved 2.70 Å from its site, so the method is less reliable for it.", "In r²SCAN the pair of the guest and the pushed atom is hardly bound, if at all, as its energy is +0.03 eV against two separate defects, Rh on the Co site and an extra Co atom."]}}, {"defect": "Rh on the Co site", "the added resistivity in the dilute limit, in µΩ·cm per at.%, as a mean over directions": {"r²SCAN": 4.03, "PBEsol": 3.6, "RPBE": 3.72, "LAK": 4.54}, "the methods' range, as % of their mean": 24, "that resistivity from the small cell, in r²SCAN": {"relaxed": 4.28, "with the host's atoms left on their sites": 0.343}, "the relaxed defect, in r²SCAN": {"nearest atoms' distances from it, Å (and those of their sites in the perfect crystal)": ["8 Si at 2.41 (2.30)"], "largest move of a host atom, Å": 0.11, "swelling of the crystal at a fixed number of sites, Å³, from the stress": 7.1, "Bader charge, e": -1.73, "host atoms' median Bader charges, e": {"Co": -1.16, "Si": 0.58}}, "search": {"starts": 1}}, {"defect": "Rh on the Si site", "the added resistivity in the dilute limit, in µΩ·cm per at.%, as a mean over directions": {"r²SCAN": 27.6, "PBEsol": 27.3, "RPBE": 27.5, "LAK": 27.8}, "the methods' range, as % of their mean": 2, "that resistivity from the small cell, in r²SCAN": {"relaxed": 27.4, "with the host's atoms left on their sites": 27.5}, "the relaxed defect, in r²SCAN": {"nearest atoms' distances from it, Å (and those of their sites in the perfect crystal)": ["4 Co at 2.33 (2.30)", "6 Si at 2.68 (2.66)"], "largest move of a host atom, Å": 0.03, "swelling of the crystal at a fixed number of sites, Å³, from the stress": 3.7, "Bader charge, e": -0.32, "host atoms' median Bader charges, e": {"Co": -1.16, "Si": 0.58}}, "search": {"starts": 1}}], "where it sits": {"about": "Each place's energy over the lowest one's, in eV, with any host atom that it replaces returned to the crystal. Vibrations are left out, and this doesn't say how much dissolves. The energies depend on the host's chemical potentials, and are given at the two outer bounds, where one of its own point defects costs nothing. A compound that forms a second phase first can stop an eV or more short of either. A functional is left out if those defects lack it, or if in it they would form by themselves. A place that is lowest at both bounds is lowest at any composition, and otherwise these don't settle it.", "at the bound that is rich in Co": {"as an extra atom that has pushed Co off its site": {"r²SCAN": 0.03, "PBEsol": 0.02, "RPBE": 0.02}, "on the Co site": {"r²SCAN": 0.0, "PBEsol": 0.0, "RPBE": 0.0}, "on the Si site": {"r²SCAN": 1.26, "PBEsol": 1.36, "RPBE": 1.04}}, "at the bound that is rich in Si": {"as an extra atom that has pushed Co off its site": {"r²SCAN": 0.96, "PBEsol": 0.87, "RPBE": 0.92}, "on the Co site": {"r²SCAN": 0.0, "PBEsol": 0.0, "RPBE": 0.0}, "on the Si site": {"r²SCAN": 2.67, "PBEsol": 2.64, "RPBE": 2.4}}, "halfway between those": {"as an extra atom that has pushed Co off its site": {"r²SCAN": 0.5, "PBEsol": 0.44, "RPBE": 0.47}, "on the Co site": {"r²SCAN": 0.0, "PBEsol": 0.0, "RPBE": 0.0}, "on the Si site": {"r²SCAN": 1.96, "PBEsol": 2.0, "RPBE": 1.72}}}, "series": ["The resistivity of Rh between the sites in conductors for wiring", "The resistivity of foreign atoms between the sites of CoSi2", "The resistivity of Rh in place of an atom in conductors for wiring", "The resistivity of foreign atoms on the Co site of CoSi2", "The resistivity of foreign atoms on the Si site of CoSi2"], "structures, in r²SCAN": {"crystal": {"primitive vectors, Å": [[0.0, 2.658, 2.658], [2.658, 0.0, 2.658], [2.658, 2.658, 0.0]], "atoms, Å": ["Co 0 0 0", "Si 1.329 1.329 1.329", "Si 3.987 3.987 3.987"], "supercell, in primitive vectors": [[4, 0, 0], [0, 4, 0], [0, 0, 4]]}, "Rh as an extra atom that has pushed Co off its site": {"place in the crystal, Å": [2.658, 2.658, 0.077], "nearest atoms, from there": ["Rh 0 0 0", "Si -1.45 -1.45 1.262", "Si 1.45 1.45 1.262", "Si -1.45 1.45 1.262", "Si 1.45 -1.45 1.262", "Si -1.381 1.381 -1.473", "Si 1.381 -1.381 -1.473", "Si -1.381 -1.381 -1.473", "Si 1.381 1.381 -1.473", "Co 0 0 2.622", "Co 0 -2.591 2.601", "Co 2.591 0 2.601", "Co -2.591 0 2.601", "Co 0 2.591 2.601", "Co -2.687 -2.687 -0.103", "Co 2.687 2.687 -0.103", "Co -2.687 2.687 -0.103", "Co 2.687 -2.687 -0.103", "Co -2.668 0 -2.752", "Co 0 2.668 -2.752", "Co 0 -2.668 -2.752", "Co 2.668 0 -2.752"]}, "Rh on the Co site": {"place in the crystal, Å": [0.0, 0.0, 0.0], "nearest atoms, from there": ["Rh 0 0 0", "Si 1.394 1.394 1.394", "Si -1.394 -1.394 1.394", "Si -1.394 1.394 -1.394", "Si -1.394 1.394 1.394", "Si 1.394 -1.394 -1.394", "Si 1.394 -1.394 1.394", "Si 1.394 1.394 -1.394", "Si -1.394 -1.394 -1.394", "Co 2.672 2.672 0", "Co -2.672 -2.672 0", "Co 2.672 0 2.672", "Co 0 -2.672 2.672", "Co -2.672 0 -2.672", "Co 0 2.672 -2.672", "Co 0 2.672 2.672", "Co -2.672 0 2.672", "Co -2.672 2.672 0", "Co 0 -2.672 -2.672", "Co 2.672 0 -2.672", "Co 2.672 -2.672 0"]}, "Rh on the Si site": {"place in the crystal, Å": [1.329, 1.329, 1.329], "nearest atoms, from there": ["Rh 0 0 0", "Co -1.346 -1.346 -1.346", "Co 1.346 1.346 -1.346", "Co 1.346 -1.346 1.346", "Co -1.346 1.346 1.346", "Si 0 0 2.682", "Si 0 2.682 0", "Si -2.682 0 0", "Si 2.682 0 0", "Si 0 -2.682 0", "Si 0 0 -2.682", "Si 2.677 2.677 -0.009", "Si -2.677 -2.677 -0.009", "Si 2.677 -0.009 2.677", "Si 0.009 -2.677 2.677", "Si -2.677 -0.009 -2.677", "Si 0.009 2.677 -2.677", "Si -0.009 2.677 2.677", "Si -2.677 0.009 2.677", "Si -2.677 2.677 0.009", "Si -0.009 -2.677 -2.677", "Si 2.677 0.009 -2.677", "Si 2.677 -2.677 0.009"]}}, "run_times": ["r²SCAN relaxation of the perfect crystal in our DFT code (3 atoms): 4 s on 8 vCPUs (AMD EPYC).", "r²SCAN relaxations from several starts, without symmetry, in our DFT code, 4 runs (81 to 82 atoms): 514 to 840 s each on 16 vCPUs (AMD EPYC 9755, Intel Xeon 6975P-C, Intel Xeon Platinum 8375C, Intel Xeon Platinum 8559C).", "r²SCAN relaxation in our DFT code, 4 runs (192 to 193 atoms): 89 to 264 s each on 16 vCPUs (AMD EPYC 9755, Intel Xeon).", "r²SCAN search for lower electronic states in our DFT code, 3 runs (81 to 82 atoms): 176 to 508 s each on 16 vCPUs (AMD EPYC, AMD EPYC 9755, Intel Xeon).", "PBEsol stresses of the perfect crystal, for its volume, in our DFT code (3 atoms): 7 s on 8 vCPUs (AMD EPYC).", "PBEsol search for lower electronic states in our DFT code, 3 runs (81 to 82 atoms): 93 to 497 s each on 16 vCPUs (AMD EPYC, Intel Xeon, Intel Xeon 6975P-C).", "RPBE stresses of the perfect crystal, for its volume, in our DFT code (3 atoms): 8 s on 8 vCPUs (AMD EPYC).", "RPBE search for lower electronic states in our DFT code, 3 runs (81 to 82 atoms): 149 to 206 s each on 16 vCPUs (Intel Xeon, Intel Xeon 6975P-C).", "r²SCAN residual resistivity in our DFT code, 8 runs (81 to 193 atoms): 56 to 428 s each on 16 vCPUs (AMD EPYC, AMD EPYC 9755, Intel Xeon, Intel Xeon 6975P-C, Intel Xeon Platinum 8259CL).", "PBEsol residual resistivity in our DFT code, 3 runs (192 to 193 atoms): 192 to 567 s each on 16 vCPUs (AMD EPYC 9755, Intel Xeon, Intel Xeon 6975P-C).", "RPBE residual resistivity in our DFT code, 3 runs (192 to 193 atoms): 251 to 333 s each on 16 vCPUs (Intel Xeon, Intel Xeon 6975P-C).", "LAK stresses of the perfect crystal, for its volume, in our DFT code (3 atoms): 12 s on 8 vCPUs (AMD EPYC).", "LAK residual resistivity in our DFT code, 3 runs (192 to 193 atoms): 378 to 765 s each on 16 vCPUs (AMD EPYC 9755, Intel Xeon).", "r²SCAN single point on the perfect supercell in our DFT code, 2 runs (81 to 192 atoms): 10 to 18 s each on 16 vCPUs (AMD EPYC).", "PBEsol single point on the perfect supercell in our DFT code (192 atoms): 19 s on 16 vCPUs (AMD EPYC).", "RPBE single point on the perfect supercell in our DFT code (192 atoms): 17 s on 16 vCPUs (AMD EPYC).", "r²SCAN stresses of the perfect crystal, for its volume, in our DFT code (3 atoms): 13 s on 8 vCPUs (AMD EPYC)."]}